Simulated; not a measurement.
{"formula": "ZnRh2Se4", "space_group": "Fd-3m", "property": "point defect", "of": {"defect": "Zn on Rh's site"}, "method": {"name": "r²SCAN supercell at one k-point, searched from several starting structures in PBEsol, corrected for its size, and set against HSE06's band edges", "program": "VASP 6.6.1, with our DFT code for the band edges and the permittivity, and pydefect 0.10.1 for the correction"}, "notes": ["Charges from +1 to −1 were calculated, in a supercell of 56 atoms whose images lie 10.5 Å apart. There, at one mean-value k-point, away from Γ, VASP relaxed eight defect structures with PBEsol, and then, with r²SCAN, the best at each charge that the defect held. A relaxation stops, often at its first step in the second functional, once it is predicted to gain under 4 meV more in the first or 8 meV in the second, and that gain is counted. One that runs out of steps may have up to 50 meV left. The size correction (after Kumagai and Oba) uses a static permittivity of 15.4.", "This method has missed carriers that trap themselves on low-spin Co in its oxides, so it may miss one on Rh here, and a level near a band edge may in truth be deeper."], "caution": "Some of these results are doubtful; see the notes after them.", "values": {"host_band_gap_eV": 1.33, "stable_charges": [0, -1], "further_charges_may_be_stable": true, "transition_levels": [{"charges": "0/-1", "above_valence_band_eV": 0.52, "below_conduction_band_eV": 0.81}], "formation_energy_with_fermi_level_at_valence_band_top_eV": {"0": 1.09, "-1": 1.61}, "formation_energy_with_fermi_level_in_mid_gap_eV": 0.94, "growth_for_these_energies": {"favours_the_defect": "most", "chemical_potentials_from_elements_at_0_K_eV": {"Zn": -1.16, "Rh": -0.47}, "in_equilibrium_with": ["solid Rh₂Se₃ from the Materials Project", "solid ZnSe from the Materials Project", "solid RhSe₂ from the Materials Project"]}, "opposite_growth": {"chemical_potentials_from_elements_at_0_K_eV": {"Zn": -0.94, "Rh": -0.14}, "in_equilibrium_with": ["solid Rh₂Se₃ from the Materials Project", "solid ZnSe from the Materials Project", "solid Rh₃Se₄ (structure by analogy)"], "adds_to_formation_energy_eV": 0.11}, "unpaired_electrons": {"0": 1, "-1": 0}}, "structure": {"origin_choice": 2, "cell": {"a": 10.454}, "sites": [["Zn", "8a", 0.125, 0.125, 0.125], ["Rh", "16d", 0.5, 0.5, 0.5], ["Se", "32e", 0.2623, 0.2623, 0.2623]], "relaxed_in": "r²SCAN", "starting_structure": "a calculated one, made by putting other elements into a structure from the Materials Project or the Crystallography Open Database and relaxing it with the learned potential PET-OMat"}, "ground_state": {"method": "r²SCAN", "program": "our DFT code", "energy_above_hull_meV_per_atom": 5, "magnetic_order": "none"}, "notes_on_the_results": {"notes": ["Aligned by the mean electrostatic potential, HSE06's valence-band top lies 0.40 eV below r²SCAN's, and its conduction-band bottom 0.28 eV above r²SCAN's, whose gap is 0.65 eV with the supercell's settings. Unless it is said below, a deep level stays put while those edges move, so its depth changes by that edge's shift.", "It isn't clear whether one of its orbitals shifts with a band edge from r²SCAN to HSE06, which leaves its donor level (between 1.01 and 1.33 eV below the conduction-band bottom) unsettled.", "At a charge of −1, it has 6 Se at 2.56 to 2.60 Å, where Rh had 6 Se at 2.49 Å. At a charge of 0, with one unpaired electron, it has 6 Se at 2.58 Å, where Rh had 6 Se at 2.49 Å. At a charge of +1, it has 6 Se at 2.58 to 2.61 Å, where Rh had 6 Se at 2.49 Å.", "These energies put the crystal 5 meV per atom above its competing phases of other formulas, which is within the functional's error, so it is taken as level with them, which narrows the chemical potentials' range or fixes them.", "The following capture's numbers are only for information, and aren't settled, since its level may in truth be shallow. At a charge of 0 the defect can capture an electron from the conduction-band bottom, which frees 0.81 eV. The atoms then move, by 1.6 amu^½ Å in mass-weighted distance, and give 0.08 eV to phonons, so the emission peaks at 0.73 eV. They relax too little within the cell for the phonons' energy to be told from noise, but by a classical estimate the band is 0.15 eV wide at half its height at 300 K. As it came, that energy is 21 meV, for a Huang–Rhys factor of 3.6, which is only for information. The two states' parabolas cross 1.8 eV up, which is the classical barrier to capture without light. Any error in HSE06's gap passes into these energies.", "The energy at a charge of +1 turns on whether one of its orbitals shifts with a band edge from r²SCAN to HSE06, so neither that nor its levels are settled. Whether a charge more positive than 0 is stable isn't known, since that turns on an energy that this method can't give.", "These numbers aren't settled, and are only for information. With the Fermi level at the valence-band top, the formation energy came out at 0.77 eV at a charge of +1. Counted from the valence-band top, the runs put the level (+1/0) at 0.32 eV.", "The depth of the level (0/−1) is nearly all the valence-band top's move to HSE06's and the size correction, so it may in truth be shallow. This Zn has no valence electron left to give once the defect's charge is −1, so at +1 the further holes are on the host's atoms. Only the nearest neighbours are listed, so longer bonds may be left out.", "The remaining notes are on the crystal's structure and ground state.", "At its size, the gap in r²SCAN is typically 20 to 40% too narrow, by our tests, and can be under half the real one."], "on_the_method": {"known_error": "This sort of defect wasn't checked systematically, but donors' levels deeper than 0.1 eV were 0.4 eV from measured ones on average, and anion vacancies' 0.6 eV; formation energies were 0.5 eV off for Schottky and Frenkel pairs, nearly all in halides, and a like calculation of neutral oxygen vacancies was 0.8 eV off."}}, "run_times": {"this_property": ["Our DFT code, r²SCAN single point (14 atoms, 3×3×3 k-mesh): 6 s on 4 vCPUs (AMD EPYC).", "Our DFT code, HSE06 single point with band energies (14 atoms, 4×4×4 k-mesh, bands at 3 k-points): 89 s on 16 vCPUs (AMD EPYC).", "Our DFT code, r²SCAN single point with band energies (14 atoms, 4×4×4 k-mesh, bands at 4 k-points): 9 s on 4 vCPUs (Intel Xeon).", "Our DFT code, r²SCAN DFPT Γ-point phonons, permittivity and Born charges with their ground state (14 atoms, 5×5×5 k-mesh, further k-points of its own for the field's response): 72 s on 16 vCPUs (AMD EPYC).", "pydefect, finite-size charge corrections, 10 runs: 2 to 3 s each on 4 vCPUs (AMD EPYC), summing to 23 s.", "Its runs, timed or not, include those on the perfect crystal, and any on an element, but not those behind its hull of competing phases."]}}